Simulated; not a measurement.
{"formula": "Y3Mg3Au2Ga", "space_group": "P-62m", "property": "Bader charges", "method": {"name": "r²SCAN, with Bader's analysis of the density", "program": "our DFT code", "known_error": "In our tests on over 100 crystals, our DFT code's and VASP's mean charges of an element differed by 0.01 e in the median, and by about 0.3 e at most, in perchlorates, where our DFT code's match a calculation with all the electrons."}, "notes": ["A Bader charge is not an oxidation state: in a salt it's usually smaller, and in an alloy it also counts how the atoms share the space.", "Our own script averages the atoms' charges, and gives any maximum of the density on a bond between two like atoms of a non-metal or metalloid to those atoms.", "Electrons between the atoms, as in an electride, count as an atom's unless the density has a maximum there.", "The values leave out spin–orbit coupling."], "values": {"mean_charges_e": {"Y": 1.63, "Mg": 1.36, "Au": -2.91, "Ga": -3.16}, "mean_basin_volumes_Å3": {"Y": 17.4, "Mg": 8.2, "Au": 41.7, "Ga": 44.0}}, "structure": {"cell": {"a": 7.582, "c": 4.1}, "sites": [["Y", "3f", 0.413, 0, 0], ["Mg", "3g", 0.7551, 0, 0.5], ["Au", "2d", "1/3", "2/3", 0.5], ["Ga", "1a", 0, 0, 0]], "relaxed_in": "r²SCAN", "starting_structure": "a calculated one from the Open Quantum Materials Database"}, "ground_state": {"method": "r²SCAN", "program": "our DFT code", "energy_above_hull_meV_per_atom": 46, "magnetic_order": "none"}, "run_times": {"this_property": ["Our DFT code, r²SCAN single point with Bader charges (9 atoms, 588 k-points): 32 s on 4 vCPUs (AMD EPYC)."]}}